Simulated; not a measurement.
{"formula": "Ti2CrCo", "space_group": "Fm-3m", "property": "optical response and colour of a metal", "method": {"name": "r²SCAN", "program": "dft", "known_error": "In our tests on 21 metals, its reflectance near 633 nm missed the measured one by 4 percentage points in the median, but by 19 to 28 in copper, TiN and AuAl₂, and in an earlier test by 38 in VN."}, "notes": ["The spectrum is that of independent particles, without local fields or spin–orbit coupling. The free electrons' damping isn't calculated, but taken as 0.1 eV. The transitions between bands are smeared by 0.1 eV, and their lifetimes, which would smooth peaks and dips, are left out.", "A reflectance is a flat surface's at normal incidence, and the colour is that of its mirror reflection in daylight. They and ε are means over polarisations. The film is free-standing and has that mean ε, and the sunlight is AM1.5G. The sphere is far smaller than the wavelength, and a value for a range is a mean over photon energy. The dip is the lowest clear local minimum from 390 to 750 nm, and its place is only rough.", "These are the figures of the magnetic order that is given, and can change much with that order. The plasma energy and colour can be far off if the moments are false.", "The lowest plasmon is taken as the first energy at which ε₁ rises through zero with an ε₂ under 2, or under 5 if that zero is sharp. The strongest peak of energy loss can lie far higher. Over 8 eV ε₁ often grazes zero, so the plasmon can be many eV wide, and another zero could have counted. Its energy hasn't been tested against measurement.", "The remaining notes are on the crystal's structure and ground state.", "r²SCAN puts the magnetic metals Cr, Fe and Co too low in energy beside many of their compounds, so one that has been made can seem unstable, most of all where that element is among its competing phases.", "r²SCAN can give a metal moments that are too large, or that the real one lacks, and can choose the wrong order."], "values": {"unscreened_plasma_energy_of_free_electrons_eV": 4.89, "lowest_plasmon_eV": 15.9, "interband_onset_eV": null, "reflectance_percent": {"450 nm": 48, "550 nm": 49, "633 nm": 57, "650 nm": 59}, "permittivity_at_633_nm": {"ε1": -4.0, "ε2": 19}, "dip_in_reflectance": {"wavelength_nm": 420, "reflectance_percent": 47}, "interband_ε2": {"0.5 eV": 25, "0.75 eV": 28, "1 eV": 34, "1.25 eV": 32, "1.5 eV": 31, "2 eV": 17, "3 eV": 16, "5 eV": 9.4}, "plasmonic_quality_−ε1/ε2_at_633_nm": 0.21, "colour_CIELAB": {"L*": 76, "a*": 3, "b*": 2, "C*": 3}, "sunlight_absorbed_by_an_opaque_piece_percent": 43, "daylight_through_a_10_nm_film_percent": 25, "absorption_of_a_small_sphere_in_water_um2_per_um3": {"400 to 700 nm": 13, "700 to 1350 nm": 4.5}, "mean_interband_ε2_from_800_to_2500_nm": 31}, "structure": {"cell": {"a": 6.084}, "sites": [["Ti", "8c", 0.25, 0.25, 0.25], ["Cr", "4a", 0, 0, 0], ["Co", "4b", 0.5, 0.5, 0.5]], "relaxed_in": "r²SCAN", "starting_structure": "a calculated one from the Alexandria database"}, "ground_state": {"method": "r²SCAN", "program": "dft", "energy_above_hull_meV_per_atom": 99, "magnetic_order": "ferrimagnetic"}, "notes_on_the_results": {"notes": ["The mean ε₁ first rises through zero at 0.83 eV, but with an ε₂ of 34 that is too damped to count as a plasmon. The lowest zero that is sharp, or has little loss, is the plasmon at 15.90 eV.", "Up to 8 eV, the mean ε₂ of the transitions between bands has local peaks of 35 at 1.1 eV, 21 at 4.0 eV and 4.1 at 7.2 eV. It is already over 1 at 0.3 eV, the lowest energy that is looked at, so no onset is given. A clear window, in which it stays under 1 just above the plasmon, is looked for only where the plasmon lies under 5 eV.", "The absorption of a small sphere of it in water has no strong, clear peak between 0.5 and 5 eV, but rises to 45 μm² per μm³ by 5 eV. The sphere's plasmon needs ε₁ near −3.5 and a small ε₂."]}, "run_times": {"this_property": ["r²SCAN single point with independent-particle optics (4 atoms, 16×16×16 k-mesh, 69 bands, k·p interpolation between the k-points, spin-polarised): 4.3 min on 4 vCPUs (Intel Xeon)."]}}